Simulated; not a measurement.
{"formula": "KHgSbS3", "space_group": "C2/c", "property": "Mössbauer parameters", "of": {"nucleus": "121Sb"}, "method": {"name": "r²SCAN+rVV10", "program": "dft", "known_error": "In our tests its isomer shifts missed 16 measured ones by 0.5 mm/s on average, and its quadrupole couplings missed 83 measured ones of various elements, three of them Sb's, by 10% in the median."}, "notes": ["The parameters are for atoms at rest. Velocities are for the γ ray of 37.13 keV. The coupling is eQVzz, for the ground level's tabulated quadrupole moment Q of −543 mb (Stone, IAEA, INDC(NDS)-0833, 2021).", "The isomer shift is against InSb, from the density at the nucleus by a straight line that is fitted to the measured shifts of 16 sites. In our tests that line put InSb itself at +0.47 mm/s, and not at zero. How well it ranks similar crystals hasn't been tested.", "Spin–orbit coupling is left out, which can move the gradients at and beside Hg and Sb. In our tests it moved some heavy elements' by next to nothing, and Bi's in Bi₂Se₃ by over half.", "The remaining notes are on the crystal's structure and ground state.", "The gap in r²SCAN+rVV10 is typically 20 to 30% too narrow, by our tests."], "values": {"sites": {"Sb": {"isomer_shift_mm_per_s": -2.91, "quadrupole_coupling_mm_per_s": 12.68, "Vzz_1e21_V_per_m2": -28.9, "asymmetry": 0.08, "Vzz_axis": "at 50° to its shortest bond (to S)"}}}, "structure": {"cell": {"a": 9.018, "b": 8.582, "c": 16.936, "beta": 104.74}, "sites": [["K", "8f", 0.1791, 0.0677, 0.0798], ["Hg", "4e", 0, 0.3021, 0.25], ["Hg", "4e", 0, 0.8196, 0.25], ["Sb", "8f", 0.1696, 0.4175, 0.5942], ["S", "8f", 0.0287, 0.2255, 0.8972], ["S", "8f", 0.1092, 0.256, 0.3971], ["S", "8f", 0.2359, 0.4976, 0.7339]], "relaxed_in": "r²SCAN+rVV10", "starting_structure": "a measured one from the Crystallography Open Database"}, "ground_state": {"method": "r²SCAN+rVV10", "program": "dft", "energy_above_hull_meV_per_atom": 1, "magnetic_order": "none"}, "notes_on_the_results": {"notes": ["By Löwdin's projections, Sb's valence shell holds 1.74 s and 2.56 p electrons, of which the p orbital along the axis of Vzz holds 1.07 electrons, and the two across it 0.75 each on average. These counts move charge from anions to cations, so they compare only between sites with like neighbours, and to about 0.03 electron. In our tests such counts followed large changes of a gradient, but not always those of about 10%. In a few test crystals an s electron was worth about −19 mm/s of shift, and a p electron +1."]}, "run_times": {"this_property": ["r²SCAN+rVV10 single point with electric field gradients (24 atoms, 75 k-points): 38 s on 16 vCPUs (Intel Xeon).", "r²SCAN+rVV10 single point (24 atoms, 75 k-points): 29 s on 16 vCPUs (AMD EPYC).", "Together these used 18 vCPU-minutes."]}}